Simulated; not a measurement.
{"formula": "BaCaSn3", "space_group": "Cmcm", "property": "plasma frequency and Fermi velocity", "method": {"name": "r²SCAN", "program": "The DFT code and BoltzTraP2 26.3.1", "known_error": "In our tests on 28 metals, its plasma frequencies missed the measured ones by 13% in the median and were mostly too high, most of all in the magnets Fe and FeSn, at 1.7 and 2.6 times the measured."}, "notes": ["BoltzTraP2 interpolated the bands from 292 irreducible k-points. The sums over the Fermi surface are at 300 K, without spin–orbit coupling. The plasma frequency is Drude's, unscreened. All electrons are taken to have one mean free path λ, which isn't calculated. Correlations that make electrons heavier are left out."], "caution": "The crystal's structure or ground state is in some doubt; see the notes after the results.", "structure": {"cell": {"a": 4.906, "b": 30.669, "c": 4.545}, "sites": [["Ba", "4c", 0, 0.0806, 0.25], ["Ca", "4c", 0, 0.7954, 0.25], ["Sn", "4c", 0, 0.3695, 0.25], ["Sn", "4c", 0, 0.4721, 0.25], ["Sn", "4c", 0, 0.6902, 0.25]], "relaxed_in": "r²SCAN", "starting_structure": "a calculated one from the Alexandria database"}, "values": {"plasma_frequency_eV": 2.89, "rms_fermi_velocity_1e5_m_per_s": 5.84, "resistivity_times_mean_free_path_1e-16_ohm_m2": 36.2, "lowest_plasma_frequency_eV": 1.69, "highest_plasma_frequency_eV": 3.51, "resistivity_times_mean_free_path_along_best_axis_1e-16_ohm_m2": 25.4, "resistivity_times_mean_free_path_along_worst_axis_1e-16_ohm_m2": 95.5}, "ground_state": {"method": "r²SCAN", "program": "dft", "energy_above_hull_meV_per_atom": 58, "magnetic_order": "none"}, "notes_on_the_results": {"notes": ["The plasma frequency is 3.51 eV along c, 3.15 along a and 1.69 along b, with a root mean square of 2.89. On their own k-mesh, these sums have 0.32 states per eV and atom at the Fermi level.", "The resistivity times λ is 25.4 × 10⁻¹⁶ Ω m² along c, 30.2 along a and 95.5 along b, with a harmonic mean of 36.2.", "The remaining notes are on the crystal's structure and ground state.", "Another structure of this formula, a measured one (COD 4308071) in space group Cmce, lies 46 meV per atom below the crystal."]}, "run_times": {"this_property": ["r²SCAN single point with band energies, 5 runs (10 atoms, 140 k-points): from 14 s (bands at 51 k-points) to 66 s (bands at 320 k-points) on 16 vCPUs, summing to 2.6 min.", "BoltzTraP2, band interpolation and Boltzmann transport, 3 runs (10 atoms): from 3 s (5 bands, 51 irreducible k-points) to 3 s (6 bands, 292 irreducible k-points) on 4 vCPUs (Intel Xeon), summing to 9 s.", "Together these used 42 vCPU-minutes."]}}